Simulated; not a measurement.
{"formula": "Ca5MnCl12", "space_group": "C2/m", "property": "band gap", "method": {"name": "HSE06, without phonons or spin–orbit coupling", "program": "dft", "known_error": "We have no test on such salts of divalent manganese, and in our tests on ten ionic halides without moments, to which it gave 4 to 6 eV, HSE06 was 1.1 to 2.6 eV narrower than the measured band gap."}, "notes": ["Whether the gap is direct is left open, since the calculated cell is nearly 3 copies of a smaller one, whose bands it folds together.", "Excitations within a partly filled d shell can absorb light far below this gap.", "The remaining notes are on the crystal's structure and ground state.", "r²SCAN+U+rVV10 can choose the wrong magnetic order, or give one to a crystal that really has none."], "caution": "The crystal's structure or ground state is in some doubt; see the notes after the results.", "values": {"band_gap_eV": 5.72, "gap_type": null, "least_direct_gap_eV": null, "sizes_of_the_largest_moments_within_atomic_spheres_μB": {"Mn": 4.54}}, "structure": {"cell": {"a": 6.953, "b": 12.043, "c": 11.685, "beta": 101.45}, "sites": [["Ca", "2a", 0, 0, 0], ["Ca", "4g", 0, 0.3334, 0], ["Ca", "4h", 0, 0.1667, 0.5], ["Mn", "2d", 0, 0.5, 0.5], ["Cl", "4i", 0.2255, 0, 0.6193], ["Cl", "4i", 0.3742, 0, 0.1237], ["Cl", "8j", 0.197, 0.3428, 0.6192], ["Cl", "8j", 0.1246, 0.1669, 0.8743]], "relaxed_in": "r²SCAN+U+rVV10 (U = 1.7 eV on Mn)", "starting_structure": "a calculated one from the Alexandria database"}, "ground_state": {"method": "r²SCAN+U+rVV10", "program": "dft", "energy_above_hull_meV_per_atom": 33, "band_gap_eV": 4.83, "magnetic_order": "ferromagnetic", "kind_of_order_is_decided_in_this_method": false}, "notes_on_the_results": {"notes": ["The remaining notes are on the crystal's structure and ground state.", "The magnetic order is undecided, since the lowest states are too close to rank with confidence."]}, "run_times": {"this_property": ["HSE06 single point with band energies (18 atoms, 12 k-points, bands at 7 k-points, spin-polarised): 67 s on 16 vCPUs (Intel Xeon)."]}}